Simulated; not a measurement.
{"material": "amorphous SiO₂/largely crystalline HfO₂ with an oxide layer of 75% Gd and 25% Lu", "family": "dipole layers between amorphous silica and largely crystalline hafnia", "design": {"dopant": "Gd", "codopant": "Lu", "share": 25}, "added_cations_1e14_per_cm2": {"Gd": 5.44, "Lu": 1.81}, "method": "Learned potentials made this structure. NEP89 quenched the two films, and PET-MAD relaxed them, and then, with every mass set to 25 u, melted the middle of the stack at 5000 K, held it at 3200 K for 4.5 ps, cooled it to 1400 K in 9 ps and then to 100 K, and relaxed it. r²SCAN in VASP at 420 eV (PAW, Γ point, dipole correction) then relaxed it for up to 12 steps, towards 0.12 eV/Å. Atoms tagged 0 stayed where the potentials put them, and those tagged 2 moved as one body. A threshold shift is the vacuum step of a blank, which is the same stack with a layer of HfO₂, less this stack's. The learned potential is poor for open 4f shells, so it melted Y in place of Gd, and only the DFT relaxation tells the two apart. There Gd is trivalent, with its 4f electrons held in the core, so their levels are left out of the gap. Our DFT code has no PAW file of Eu, Gd or Yb with 4f in the core, so VASP calculated these cells. The undoped ones are our DFT code's.", "check_against_measurements": "This method missed its check: for six elements, differences between mean shifts were 0.32 V off, where 0.25 was allowed and predicting no change gives 0.44. That supports a large change's direction, and not its size. The other quantities are unchecked. Measured with Gd alone, in other stacks: about −0.35 V from a cap of unknown dose, though +0.11 V without the gate's silicon overlayer (Caraveo-Frescas et al., Applied Physics Letters, 2012). No measured shift was compared for Lu.", "limits": "There is no silicon channel, gate metal or fixed charge, and the layer was put at the interface by hand. The potentials have no explicit long-range electrostatics. PET-MAD's energies favour large dipoles more than r²SCAN's do, so it probably exaggerates differences between layers. The slab's free faces can set its gap. The melt's height is fixed by an assumed volume for each oxide, which the added thickness mostly repeats.", "note": "This is one small glass. Its step scatters from glass to glass by 0.6 to 1.2 V, depending on the layer, so only the mean of many is a prediction. A state's shares are of its weight inside VASP's PAW spheres, and another division would give other shares.", "zero_of_the_shifts": "The blank only adds HfO₂ to HfO₂, which should shift nothing, yet its vacuum step lies 0.26 ± 0.05 V from that of the stack with no layer, for an unknown cause. So the zero of these shifts is unsure by about that much, and those from the blank were mostly more negative than the measured ones.", "threshold_shift_of_all_cells_V": {"mean": -0.464, "standard_error": 0.085, "cells": 128, "mean_from_the_stack_with_no_layer": -0.2}, "r2SCAN": {"vacuum_step_hafnia_less_silica_eV": -1.726, "slab_gap_eV": 3.718, "highest_filled_state_shares": {"O": 0.96, "Si": 0.0, "Hf": 0.01, "Gd": 0.03, "Lu": 0.0}, "lowest_empty_state_shares": {"O": 0.2, "Si": 0.0, "Hf": 0.8, "Gd": 0.0, "Lu": 0.0}, "threshold_shift_V": 0.775, "largest_force_left_eV_per_angstrom": 0.862, "dopants": {"Gd": {"effective_coordination_number": 4.91, "oxygen_bond_angstrom": 2.233, "share_of_its_oxygens_on_Si": 0.35, "share_of_its_oxygens_on_Hf": 0.73}, "Lu": {"effective_coordination_number": 5.67, "oxygen_bond_angstrom": 2.196, "share_of_its_oxygens_on_Si": 0.08, "share_of_its_oxygens_on_Hf": 0.92}}, "Si_O_Si_bridges": 42, "oxygens_on_one_Si": 12, "O_O_bonds": 0}, "structure_from_the_learned_potentials": {"cell_angstrom": [10.5, 10.5, 29.0], "elements": "O O O O Si O O Si O O O Si O O Si O O Si O O O O O O O O O O Si O Si O Si O O Si O Si O O O O Si O Si O O Si O O Si Si Si O O Si O O O O O Si Si O Si Si O Si Si Si O O O O O O O O O O Hf Hf Hf Hf Hf O Hf O O Hf Hf O O O O O O O O Hf O O O Hf Hf O Hf O O Hf Hf O Hf O O Hf O O O O O O Hf O O Hf Hf Hf O O Hf Hf Hf O Hf O O O O O O O O O O O Gd Gd Gd O O Lu Gd O Gd O O O O Gd O Lu O O", "tags": "01000010101100001000110010110110011101110110101010101000111111100011011021212121222121112212122222112212122111122221211112211211211122221111122111111111111111111111", "positions_angstrom": [[1.927, 1.31, 7.533], [6.709, 4.98, 16.02], [3.949, 4.829, 5.762], [0.362, 1.265, 5.412], [1.901, 1.433, 5.9], [4.692, 8.739, 5.278], [5.879, 6.43, 11.34], [2.369, 4.428, 5.892], [0.924, 1.452, 11.992], [0.579, 6.617, 7.335], [1.638, 6.604, 11.158], [6.894, 8.863, 14.51], [9.398, 4.539, 7.113], [5.057, 4.369, 7.962], [8.849, 8.543, 5.957], [2.846, 0.21, 5.385], [1.586, 9.543, 12.315], [0.757, 1.27, 8.649], [10.086, 7.746, 5.236], [2.122, 8.178, 5.756], [10.301, 7.894, 9.669], [9.538, 6.38, 11.58], [7.41, 8.107, 5.324], [7.438, 3.297, 8.338], [5.641, 3.941, 10.488], [5.612, 6.641, 6.571], [5.052, 7.797, 9.263], [5.643, 8.006, 13.925], [5.364, 5.053, 6.531], [8.932, 2.149, 11.594], [0.234, 4.443, 13.631], [6.166, 9.104, 7.396], [8.04, 3.655, 6.861], [0.299, 3.919, 12.093], [0.111, 5.251, 9.437], [8.926, 8.578, 9.133], [9.86, 1.13, 7.845], [1.759, 0.264, 11.278], [1.466, 5.6, 13.647], [0.426, 2.533, 9.682], [2.357, 2.89, 5.338], [8.835, 10.084, 9.647], [6.338, 7.024, 9.897], [6.804, 4.389, 6.05], [10.464, 2.551, 11.277], [1.598, 4.3, 7.347], [3.672, 5.162, 12.031], [5.981, 8.136, 6.088], [5.967, 0.939, 11.791], [1.528, 5.65, 5.137], [4.776, 0.146, 11.098], [9.491, 1.085, 6.257], [6.278, 4.247, 9.028], [8.904, 10.156, 5.806], [3.611, 9.394, 7.584], [0.962, 7.053, 5.818], [0.602, 3.432, 14.817], [4.697, 9.126, 11.727], [7.612, 7.997, 9.986], [1.227, 0.106, 9.725], [6.9, 5.75, 9.06], [5.271, 4.962, 11.74], [4.334, 8.643, 13.219], [8.875, 8.168, 7.531], [4.966, 9.235, 8.474], [0.256, 5.11, 7.851], [3.867, 9.929, 14.128], [0.152, 6.522, 10.461], [3.306, 9.262, 5.984], [2.488, 6.194, 12.464], [5.172, 10.434, 9.515], [8.444, 2.309, 6.037], [2.599, 6.588, 23.801], [0.77, 0.512, 18.069], [2.595, 1.339, 23.804], [2.652, 0.307, 20.034], [6.097, 9.028, 23.86], [0.63, 8.12, 17.87], [4.344, 1.378, 21.85], [4.77, 0.328, 17.867], [9.598, 5.217, 22.33], [4.347, 2.631, 23.434], [0.848, 7.88, 23.431], [4.796, 0.694, 15.799], [7.846, 7.881, 23.431], [2.837, 0.764, 16.08], [4.242, 7.004, 19.673], [9.703, 5.525, 20.074], [7.846, 1.381, 21.849], [0.847, 2.63, 23.432], [7.882, 1.69, 19.671], [2.598, 9.028, 23.863], [3.169, 7.491, 13.216], [0.849, 4.102, 22.043], [0.843, 1.379, 21.848], [2.597, 3.78, 23.861], [9.596, 6.585, 23.802], [7.844, 6.63, 21.847], [4.544, 8.255, 18.106], [6.146, 9.411, 18.58], [6.095, 6.587, 23.802], [9.597, 3.776, 23.855], [6.353, 9.877, 15.647], [2.599, 10.467, 22.335], [0.866, 1.652, 19.754], [6.097, 1.338, 23.804], [6.097, 5.217, 22.331], [4.004, 2.838, 17.972], [9.628, 0.322, 20.195], [9.569, 4.214, 18.475], [4.302, 1.566, 19.65], [7.847, 9.354, 22.044], [6.097, 10.467, 22.334], [9.598, 9.025, 23.855], [6.098, 3.779, 23.858], [8.034, 6.986, 19.831], [4.345, 6.628, 21.845], [8.126, 2.964, 17.919], [1.527, 5.734, 18.017], [2.543, 8.093, 19.752], [7.822, 7.699, 15.21], [4.347, 4.101, 22.044], [4.347, 7.879, 23.432], [6.15, 7.778, 20.049], [0.867, 3.191, 18.128], [7.847, 2.631, 23.432], [7.832, 6.405, 16.726], [2.739, 4.25, 18.711], [4.347, 9.352, 22.045], [2.574, 5.57, 20.278], [0.924, 6.954, 19.626], [1.62, 9.472, 14.378], [9.599, 10.466, 22.332], [0.851, 9.353, 22.045], [2.597, 5.216, 22.331], [7.846, 4.103, 22.043], [5.948, 0.111, 20.207], [7.754, 8.08, 18.015], [7.528, 5.465, 18.601], [7.705, 0.254, 18.273], [6.09, 2.689, 19.681], [9.597, 1.334, 23.804], [0.846, 6.628, 21.847], [5.829, 2.366, 15.676], [9.605, 2.818, 19.993], [5.992, 4.422, 13.052], [9.586, 9.601, 18.35], [0.999, 1.821, 16.152], [2.591, 9.492, 17.877], [0.275, 7.943, 14.501], [3.304, 0.782, 11.186], [5.986, 3.748, 17.713], [9.126, 7.308, 13.344], [9.62, 5.678, 16.898], [7.964, 0.271, 11.442], [2.414, 8.418, 15.967], [4.55, 5.335, 18.595], [9.239, 5.065, 14.018], [2.606, 2.819, 20.117], [7.25, 3.669, 14.414], [9.663, 8.082, 19.976], [1.051, 6.842, 16.17], [7.854, 9.33, 13.276], [0.292, 0.184, 15.063]]}, "structure_after_r2SCAN": {"cell_angstrom": [10.5, 10.5, 29.0], "elements": "O O O O Si O O Si O O O Si O O Si O O Si O O O O O O O O O O Si O Si O Si O O Si O Si O O O O Si O Si O O Si O O Si Si Si O O Si O O O O O Si Si O Si Si O Si Si Si O O O O O O O O O O Hf Hf Hf Hf Hf O Hf O O Hf Hf O O O O O O O O Hf O O O Hf Hf O Hf O O Hf Hf O Hf O O Hf O O O O O O Hf O O Hf Hf Hf O O Hf Hf Hf O Hf O O O O O O O O O O O Gd Gd Gd O O Lu Gd O Gd O O O O Gd O Lu O O", "tags": "01000010101100001000110010110110011101110110101010101000111111100011011021212121222121112212122222112212122111122221211112211211211122221111122111111111111111111111", "positions_angstrom": [[1.927, 1.31, 7.533], [7.536, 4.499, 15.611], [3.949, 4.829, 5.762], [0.362, 1.265, 5.412], [1.901, 1.433, 5.9], [4.692, 8.739, 5.278], [5.833, 6.379, 11.262], [2.369, 4.428, 5.892], [0.92, 1.389, 11.994], [0.579, 6.617, 7.335], [1.48, 6.622, 11.287], [7.23, 8.548, 14.29], [9.398, 4.539, 7.113], [5.057, 4.369, 7.962], [8.849, 8.543, 5.957], [2.846, 0.21, 5.385], [1.603, 9.475, 12.313], [0.757, 1.27, 8.649], [10.086, 7.746, 5.236], [2.122, 8.178, 5.756], [10.243, 7.824, 9.725], [9.392, 6.227, 11.527], [7.41, 8.107, 5.324], [7.438, 3.297, 8.338], [5.761, 3.845, 10.447], [5.612, 6.641, 6.571], [5.019, 7.771, 9.21], [5.991, 7.737, 13.655], [5.364, 5.053, 6.531], [8.981, 2.28, 11.767], [0.494, 4.399, 13.593], [6.166, 9.104, 7.396], [8.04, 3.655, 6.861], [0.472, 3.962, 12.016], [0.151, 5.172, 9.437], [8.905, 8.547, 9.126], [9.86, 1.13, 7.845], [1.781, 0.202, 11.276], [1.849, 5.384, 13.634], [0.39, 2.506, 9.711], [2.357, 2.89, 5.338], [8.882, 10.069, 9.597], [6.314, 7.021, 9.853], [6.804, 4.389, 6.05], [10.529, 2.565, 11.308], [1.598, 4.3, 7.347], [3.648, 5.022, 11.687], [5.981, 8.136, 6.088], [6.016, 0.988, 11.731], [1.528, 5.65, 5.137], [4.849, 0.132, 11.051], [9.491, 1.085, 6.257], [6.303, 4.253, 8.989], [8.904, 10.156, 5.806], [3.611, 9.394, 7.584], [0.962, 7.053, 5.818], [0.612, 3.188, 14.579], [4.969, 9.051, 11.519], [7.557, 8.039, 9.953], [1.252, 0.108, 9.723], [6.914, 5.761, 9.019], [5.289, 4.886, 11.629], [4.706, 8.426, 12.97], [8.875, 8.168, 7.531], [4.966, 9.235, 8.474], [0.256, 5.11, 7.851], [4.386, 9.754, 13.85], [0.046, 6.405, 10.461], [3.306, 9.262, 5.984], [2.623, 6.104, 12.319], [5.186, 10.476, 9.461], [8.444, 2.309, 6.037], [3.432, 6.137, 23.264], [1.623, 0.236, 17.738], [3.428, 0.888, 23.267], [3.474, -0.115, 19.657], [6.93, 8.577, 23.323], [1.542, 7.726, 17.525], [5.177, 0.927, 21.313], [5.334, -0.101, 17.446], [10.431, 4.766, 21.793], [5.18, 2.181, 22.897], [1.681, 7.429, 22.895], [5.242, 0.458, 15.454], [8.679, 7.43, 22.894], [3.236, 0.697, 15.404], [5.064, 6.556, 19.179], [10.523, 5.105, 19.621], [8.679, 0.93, 21.312], [1.68, 2.179, 22.896], [8.655, 1.155, 19.151], [3.431, 8.578, 23.326], [3.455, 7.361, 12.944], [1.682, 3.651, 21.507], [1.676, 0.929, 21.311], [3.43, 3.329, 23.324], [10.429, 6.134, 23.265], [8.677, 6.18, 21.31], [5.276, 7.789, 17.649], [6.908, 8.948, 17.904], [6.928, 6.136, 23.265], [10.43, 3.325, 23.318], [6.73, 9.449, 15.521], [3.432, 10.016, 21.798], [1.647, 1.362, 19.338], [6.93, 0.888, 23.267], [6.93, 4.766, 21.794], [4.851, 2.417, 17.382], [10.383, -0.11, 19.65], [10.234, 3.819, 18.068], [5.118, 1.127, 19.165], [8.68, 8.903, 21.507], [6.93, 10.016, 21.797], [10.431, 8.574, 23.318], [6.931, 3.328, 23.322], [8.862, 6.574, 19.248], [5.178, 6.178, 21.308], [8.911, 2.457, 17.442], [2.733, 5.46, 17.465], [3.358, 7.625, 19.45], [8.275, 7.411, 14.766], [5.18, 3.651, 21.507], [5.18, 7.428, 22.895], [6.98, 7.335, 19.456], [1.644, 2.973, 17.788], [8.68, 2.181, 22.895], [8.782, 5.915, 16.048], [3.639, 3.831, 18.199], [5.18, 8.901, 21.508], [3.375, 5.091, 19.774], [1.756, 6.508, 19.142], [2.132, 9.376, 14.361], [10.432, 10.016, 21.795], [1.684, 8.902, 21.508], [3.43, 4.766, 21.794], [8.68, 3.652, 21.506], [6.795, -0.349, 19.626], [8.574, 7.597, 17.408], [8.447, 5.006, 18.027], [8.446, -0.195, 17.682], [6.892, 2.23, 19.183], [10.43, 0.884, 23.268], [1.679, 6.177, 21.31], [6.456, 1.942, 15.119], [10.34, 2.397, 19.536], [5.892, 4.379, 13.008], [10.418, 9.237, 17.648], [1.414, 1.678, 15.92], [3.369, 9.108, 17.721], [0.854, 7.771, 14.506], [3.343, 0.666, 11.233], [6.84, 3.363, 17.29], [9.771, 7.593, 13.122], [10.606, 5.351, 16.636], [8.023, 0.287, 11.402], [3.166, 8.284, 15.619], [5.51, 4.828, 18.288], [9.678, 5.268, 14.041], [3.475, 2.389, 19.589], [7.511, 3.309, 13.735], [10.465, 7.65, 19.402], [1.984, 6.549, 15.824], [8.076, 9.286, 13.114], [0.641, -0.263, 15.379]]}, "run_times": ["melt and quench of 2 cells with the learned potential PET-MAD, 64 runs (164 atoms): 1,991 to 5,593 s each on 4 vCPUs (AMD EPYC, Intel Xeon).", "r²SCAN relaxation in VASP, 128 runs (164 atoms): 2,190 to 6,919 s each on 16 vCPUs (AMD EPYC, Intel Xeon).", "a step, with no result as it stopped with an error, 8 runs: 3,705 to 4,633 s each on 16 vCPUs (AMD EPYC, Intel Xeon)."]}